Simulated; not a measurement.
{"formula": "Ba2ZnAsP", "space_group": "Pmmn", "property": "electric field gradients and quadrupole couplings", "method": {"name": "r²SCAN+rVV10", "program": "dft", "known_error": "In our tests on 74 crystals, 83 quadrupole couplings of various elements lay typically 10% from the measured ones, and within 25% four times in five, though small ones can be far off."}, "notes": ["The gradients are for atoms at rest. Vzz is the tensor's principal value of largest size. A coupling is the size of eQVzz/h, for the isotope's tabulated quadrupole moment Q (Stone, IAEA, INDC(NDS)-0833, 2021)."], "caution": "The crystal's structure or ground state is in some doubt; see the notes after the results.", "structure": {"origin_choice": 2, "cell": {"a": 4.303, "b": 8.47, "c": 8.092}, "sites": [["Ba", "4e", 0.25, 0.0188, 0.2283], ["Zn", "2a", 0.25, 0.25, 0.5916], ["As", "2a", 0.25, 0.25, 0.8921], ["P", "2b", 0.25, 0.75, 0.5544]], "relaxed_in": "r²SCAN+rVV10", "starting_structure": "a calculated one from the Alexandria database"}, "values": {"sites": {"Ba": {"Vzz_1e21_V_per_m2": 2.23, "asymmetry": 0.76, "isotope": "137Ba", "quadrupole_coupling_size_MHz": 12.7, "highest_NQR_line_MHz": 6.95}, "Zn": {"Vzz_1e21_V_per_m2": 12.5, "asymmetry": 0.1, "isotope": "67Zn", "quadrupole_coupling_size_MHz": 36.8, "highest_NQR_line_MHz": 11.0}, "As": {"Vzz_1e21_V_per_m2": 11.9, "asymmetry": 0.58, "Vzz_axis": "along c (towards a neighbouring Zn)", "isotope": "75As", "quadrupole_coupling_size_MHz": 89.3, "highest_NQR_line_MHz": 47.0}, "P": {"Vzz_1e21_V_per_m2": 4.88, "asymmetry": 0.02}}}, "ground_state": {"method": "r²SCAN+rVV10", "program": "dft", "energy_above_hull_meV_per_atom": 33, "magnetic_order": "none"}, "notes_on_the_results": {"notes": ["By Löwdin's projections, As's p orbital along the axis of Vzz holds 1.32 electrons, and the two across it 1.41 each on average. These counts move charge from anions to cations, so they compare only between sites with like neighbours, and to about 0.03 electron. In our tests an imbalance of under 0.2 electron followed the gradient poorly.", "The remaining notes are on the crystal's structure and ground state.", "In r²SCAN+rVV10, a gap as narrow as this crystal's is often half the real one, or less."]}, "run_times": {"this_property": ["r²SCAN+rVV10 single point with electric field gradients (10 atoms, 144 k-points): 23 s on 4 vCPUs (AMD EPYC).", "r²SCAN+rVV10 single point (10 atoms, 144 k-points): 22 s on 4 vCPUs (AMD EPYC).", "Together these used 3.0 vCPU-minutes."]}}